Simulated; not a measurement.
{"formula": "TaB2", "space_group": "P6/mmm", "property": "surface energy and work function", "of": {"face": "(1 0 -1 1)", "termination": "B, with Ta at 0.35 Å beneath it as cut"}, "method": {"name": "r²SCAN on a slab", "program": "dft", "known_error": "In our r²SCAN tests, work functions were 0.2 eV too low on average and up to 0.7 (37 faces of 16 crystals), and five elements' mean surface energies within 21% of measurement; compounds' are untested."}, "notes": ["The surface stress is rough: in our test on one face of a metal, it went from 0.8 to 1.9 N/m with the mesh and the thickness.", "The slab is bare and stoichiometric. A learned potential (PET-OMat) chose its cut and starting positions, from which r²SCAN relaxed it. A reconstruction may have been missed, and no other thickness was tried.", "The values leave out spin–orbit coupling."], "structure": {"cell": {"a": 3.09, "c": 3.306}, "sites": [["Ta", "1a", 0, 0, 0], ["B", "2d", "1/3", "2/3", 0.5]], "relaxed_in": "r²SCAN", "starting_structure": "a measured one from the Crystallography Open Database", "slab": {"atoms": 24, "thickness_A": 16.6, "surface_cell": {"a": 3.09, "b": 4.53, "gamma": 70.0}}}, "values": {"surface_energy_J_per_m2": 1.51, "work_function_eV": 4.43, "tensile_surface_stress_averaged_over_directions_N_per_m": 5.6, "outer_atoms_move_out_from_slab_middle_A": {"B": -0.03}}, "measured": ["Measured on TaB2 (P6/mmm): work function 4.09 eV (298 K).", "Measured on TaB2 (P6/mmm): work function 4.06 eV (extrapolated to 0 K from linear high-temperature dependence)."], "ground_state": {"method": "r²SCAN", "program": "dft", "energy_above_hull_meV_per_atom": 64, "magnetic_order": "none"}, "notes_on_the_results": {"notes": ["The cut breaks 45.7 Ta–B (2.43 Å), 22.8 Ta–Ta (3.09 to 3.31 Å) and 7.6 B–B (1.78 Å) bonds per nm², for the two new faces together."]}, "run_times": {"this_property": ["The learned potential PET-OMat, first guess at the structure, which DFT may not use (3 atoms): 9 s on 4 vCPUs (AMD EPYC).", "The learned potential PET-OMat, screening and relaxations of candidate slabs, 3 runs (at most 112 atoms): from 18 s (1 face) to 98 s (12 faces) on 16 vCPUs, summing to 2.5 min.", "r²SCAN relaxation in a fixed cell, 3 runs (cell with vacuum): from 13 s (15 atoms, 144 k-points, 3 steps) to 98 s (36 atoms, 72 k-points, 5 steps) on 16 vCPUs, summing to 3.4 min.", "r²SCAN single point, 2 runs (cell with vacuum): 29 s (24 atoms, 324 k-points) and 33 s (36 atoms, 162 k-points) on 16 vCPUs (AMD EPYC).", "r²SCAN single point, 4 runs: from 2 s (3 atoms, 6,480 k-points) to 21 s (3 atoms, 10,368 k-points) on 4 vCPUs (AMD EPYC), summing to 49 s.", "Together these used 1.9 vCPU-hours.", "These runs were for 3 cuts of its faces together."]}}